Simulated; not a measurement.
{"formula": "KAcTe4", "space_group": "P4/nbm", "property": "orbital make-up of the electronic states", "method": {"name": "r²SCAN+rVV10, with Löwdin's projections of the states", "program": "our DFT code", "known_error": "In our tests on 61 crystals, our DFT code and VASP agreed within 0.05 eV on a centre and 1 point on a share nine times in ten, but another choice of orbitals often changes a share by 10 to 60% of itself, and typically moves a centre by 0.1 eV, or by 0.3 for an early metal's d and 0.7 for a metal's p."}, "notes": ["Our DFT code projects the states on free atoms' orbitals, made orthogonal by Löwdin's method, and our own script averages over energy, so counts and shares are approximate.", "A shell's centre is the mean energy of the middle 80% of its filled states, over all its element's atoms, and its marks are the means around their 10% and 90% points. Its count includes its share of the bonds, so a formally empty shell has one too.", "Energies are from the valence-band top, and states are counted down to −12 eV, or −17 for K 3p, Ac 6d, Te 5s and Te 5p. A shell may have gaps between its marks, so its centre is a mean and needn't be a level. Weight in a distant band can pull a mark far out, and the centre too.", "The shares of the highest filled and the lowest empty state are means over any states that are degenerate with them. Those within 0.3 eV can differ, since a flatter band nearby can outweigh that state.", "The rest of the states lies in shells that aren't named, such as most elements' outer s, or in no orbital, as between the atoms. Most metals' empty p shells aren't projected on, so their neighbours' counts and shares take in part of that weight.", "The d shell of Ac is wide enough to take in part of the neighbours' states, so its weight in the filled states can be too high.", "The f shell of Ac is empty in the free atom, so its count is mixed in from other states, and its weight in the filled states depends much on the projection.", "r²SCAN puts the empty f levels of Ac too low, so their share of the lowest empty states can be too high.", "These states are calculated without spin–orbit coupling, which would split Te 5p.", "The remaining notes are on the crystal's structure and ground state.", "Without spin–orbit coupling, a narrow gap in r²SCAN+rVV10 of a compound of Sb, Te, Hg or Tl can be too wide as well as too narrow."], "values": {"filled_shells": {"K 3p": {"electrons_per_atom": 6.0, "centre_eV": -14.28, "lower_mark_eV": -14.3, "upper_mark_eV": -14.2}, "Ac 6d": {"electrons_per_atom": 2.0, "centre_eV": null, "lower_mark_eV": null, "upper_mark_eV": -1.1}, "Ac 5f": {"electrons_per_atom": 0.4, "centre_eV": -3.05, "lower_mark_eV": -10.4, "upper_mark_eV": -0.8}, "Te 5s": {"electrons_per_atom": 1.8, "centre_eV": -10.98, "lower_mark_eV": -12.3, "upper_mark_eV": -9.0}, "Te 5p": {"electrons_per_atom": 4.4, "centre_eV": -2.52, "lower_mark_eV": -4.8, "upper_mark_eV": -1.0}}, "shares_within_0.3_eV_of_the_valence_band_top_percent": {"Te 5p": 84, "Ac 5f": 8, "Ac 6d": 7, "the rest": 1}, "shares_within_0.3_eV_of_the_conduction_band_bottom_percent": {"Te 5p": 65, "Ac 6d": 17, "Te 5s": 8, "Ac 5f": 4, "the rest": 6}, "shares_of_the_highest_filled_state_percent": {"Te 5p": 85, "Ac 5f": 9, "Ac 6d": 6}, "shares_of_the_lowest_empty_state_percent": {"Te 5p": 60, "Ac 6d": 19, "Te 5s": 11, "Ac 5f": 3, "the rest": 7}}, "structure": {"origin_choice": 2, "cell": {"a": 7.095, "c": 8.848}, "sites": [["K", "2a", 0.25, 0.25, 0], ["Ac", "2b", 0.25, 0.25, 0.5], ["Te", "8m", 0.111, 0.889, 0.2689]], "relaxed_in": "r²SCAN+rVV10", "starting_structure": "a calculated one from the Alexandria database"}, "ground_state": {"method": "r²SCAN+rVV10", "program": "our DFT code", "energy_above_hull_meV_per_atom": 10, "magnetic_order": "none"}, "notes_on_the_results": {"notes": ["Part of Ac 6d lies far down, among the s bands, which pull its lower mark down to −11.0 eV, and can pull its centre too, which comes out at −3.43 eV, so neither is given as a value.", "The highest energy at which K 3p holds most of the states is −14.24 eV, and the next band begins 1.55 eV above that."]}, "run_times": {"this_property": ["Our DFT code, r²SCAN+rVV10 single point with density of states (12 atoms, 4×4×4 k-mesh, 448-point k-mesh for the density of states): 31 s on 16 vCPUs (Intel Xeon)."]}}